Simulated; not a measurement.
{"formula": "Sr2ScRuO6", "space_group": "Fm-3m", "property": "dielectric response", "method": {"name": "r²SCAN finite displacements for the vibrations and the Born charges, by forces and Berry phases, and HSE06 perturbation theory for the electronic permittivity, at 0 K, in its magnetic order and averaged over that order's domains", "program": "dft", "known_error": "In our tests of this method on magnetic insulators in which HSE06 gave a value, most of them with a U, the electronic permittivity was typically 5% from the measured one (12 crystals, whose mean errors reached 10%), and the static one typically 7% (15, many measured at room temperature, whose mean errors reached 21%), but no tested crystal had a moment on a 4d or 5d metal."}, "notes": ["Perturbation theory here doesn't take r²SCAN with spin, so the electronic permittivity is HSE06's, on the same structure.", "The indices and the reflectance, at normal incidence, hold well below the gap and above the vibrations, and the polarisability is by Clausius and Mossotti's relation.", "Tensors have x along a and y in the plane of a and b, and a Born tensor is that of the atom at its site's listed position, with a row for each direction of the field.", "The listed frequencies are harmonic, at Γ and transverse, with each degenerate set given once, and a negative one is imaginary. Stability away from Γ wasn't calculated.", "The remaining notes are on the crystal's structure and ground state.", "r²SCAN can choose the wrong magnetic order, or give one to a crystal that really has none."], "caution": "Some of these results are doubtful; see the notes after them.", "values": {"static_permittivity": null, "electronic_permittivity": 5.2, "ionic_permittivity": null, "refractive_index": 2.28, "principal_refractive_indices": [2.28, 2.28, 2.28], "birefringence": 0.0, "reflectance_below_the_gap": 0.152, "electronic_polarisability_Å3_per_formula_unit": 17.7, "static_permittivity_tensor": null, "electronic_permittivity_tensor": [[5.2, 0, 0], [0, 5.2, 0], [0, 0, 5.2]], "born_charges_e": [{"site": "Sr", "mean": 2.53}, {"site": "Sc", "mean": 5.78}, {"site": "Ru", "mean": 6.26}, {"site": "O", "mean": -2.85, "tensor": [[-5.02, 0, 0], [0, -1.77, 0], [0, 0, -1.77]]}], "infrared_active_frequencies_cm-1": [109, 290, 381, 597], "permittivity_that_each_adds": null, "other_optical_frequencies_cm-1": [-122, 114, 249, 391, 599, 830], "highest_polar_longitudinal_frequency_cm-1": 803}, "structure": {"cell": {"a": 7.982}, "sites": [["Sr", "8c", 0.25, 0.25, 0.25], ["Sc", "4a", 0, 0, 0], ["Ru", "4b", 0.5, 0.5, 0.5], ["O", "24e", 0.2576, 0, 0]], "relaxed_in": "r²SCAN", "starting_structure": "a calculated one from the Alexandria database"}, "ground_state": {"method": "r²SCAN", "program": "dft", "energy_above_hull_meV_per_atom": 8, "magnetic_order": "antiferromagnetic"}, "notes_on_the_results": {"notes": ["The static permittivity is too unsure to count as a result. A vibration at Γ is imaginary, at 122i cm⁻¹, so in r²SCAN the crystal would distort, unless zero-point motion or heat holds it. The ions' response holds only at a minimum. Moving the atoms along the vibration at 122i cm⁻¹ would lower the space group to I4/m, R-3 or C2/m, or further, depending on how its components are combined. As calculated, the static permittivity would be 34.9.", "The lowest optical vibration's kinetic energy is 100% O, and the highest one's 100% O.", "Where the gap without exact exchange is narrow or closed, as it is here, HSE06's electronic permittivity can be far off.", "Whether it has a gap depends on its magnetic state, since it is a metal in at least one other that was tried.", "The structure's symmetry forbids piezoelectricity.", "For comparison, the crystal was relaxed again and calculated wholly in PBEsol, with a U of 3.5 eV on Ru. Its volume there is 1.4% smaller. Its gap on the k-mesh is then 0.63 eV. That gives a mean electronic permittivity of 6.88 and no firm static one, with the lowest vibration at 131i cm⁻¹. That relaxation, and any run in PBEsol with phonons or Berry phases, count in this record's times, but not in its values.", "The remaining notes are on the crystal's structure and ground state.", "The crystal lies 8 meV per atom above another structure of this formula, one from OQMD in space group C2/m.", "Without a U, the gap in r²SCAN of a compound with moments on an open d shell can be several times too narrow.", "The ground state leaves out spin–orbit coupling, which is strong on Ru, and can change or remove the moments, and with them the order and any gap."]}, "run_times": {"this_property": ["r²SCAN finite-difference Γ-point phonons with their ground state (20 atoms, 96 k-points, spin-polarised): 2.7 min on 16 vCPUs (AMD EPYC).", "r²SCAN single point with Berry-phase polarisation, 13 runs (20 atoms, 245 k-points, spin-polarised): 7 s to 1.8 min each on 16 vCPUs, summing to 7.5 min.", "HSE06 single point (20 atoms, 36 k-points, spin-polarised): 26 s on 16 vCPUs (Intel Xeon).", "HSE06 DFPT permittivity and Born charges with their ground state (20 atoms, 36 k-points, further k-points of its own for the field's response, spin-polarised): 4.3 min on 32 vCPUs (Intel Xeon).", "PBEsol+U single point, 3 runs (20 atoms, spin-polarised): from 12 s (36 k-points) to 29 s (256 k-points) on 4 vCPUs (AMD EPYC), summing to 56 s.", "PBEsol+U relaxation (20 atoms, 72 k-points, spin-polarised, 5 steps): 11 s on 16 vCPUs (AMD EPYC).", "PBEsol+U single point with band energies, 2 runs (20 atoms, 150 k-points, spin-polarised): 19 s (bands at 80 k-points) and 19 s (bands at 19 k-points) on 16 vCPUs (AMD EPYC).", "PBEsol+U DFPT Γ-point phonons, permittivity and Born charges with their ground state (20 atoms, 96 k-points, further k-points of its own for the field's response, spin-polarised): 2.0 min on 16 vCPUs (Intel Xeon).", "Together these used 6.0 vCPU-hours."]}}